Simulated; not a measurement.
{"formula": "V2O3", "space_group": "P2_1/c", "property": "magnetic ordering temperature, exchange couplings and magnons", "method": {"name": "r²SCAN+U (U = 1 eV on V) fit to collinear orders' energies, with a classical Monte Carlo", "program": "The DFT code and UppASD 6.0.2", "known_error": "On oxides and fluorides with a U it was mostly too low, and came within a quarter of the measured ordering temperature for 7 of 9 in our first test but only 1 of 11 in a second, where it gave 0.1 to 2 times the measured one, and it was far too high for a ferromagnetic iodide."}, "notes": ["These values belong to the calculated collinear order, which may well not be the real one, and another order would have others.", "The couplings are from the energies of collinear orders, with the relaxed crystal held. 23 runs were made, in cells of up to 40 atoms. The k-meshes have 24 to 60 points.", "The magnons are from linear spin-wave theory without anisotropy.", "The Curie–Weiss temperature is much rougher than an ordering temperature, and can have the wrong sign where couplings compete.", "A coupling's neighbours are the number of such pairs that an atom of its first site has, on average.", "With the same couplings, quantum spins S would have mean-field and Curie–Weiss temperatures (S + 1)/S times as large as these classical ones.", "With a U the couplings and magnons may still be too strong. Classical spins order too low, which can hide that in the temperature.", "An element's sites are numbered as they come in the structure.", "The remaining notes are on the crystal's structure and ground state.", "In our tests on oxides, the gap in r²SCAN with a U missed measured ones by 0.5 eV on average, and was about as often too wide as too narrow.", "r²SCAN+U can choose the wrong magnetic order, or give one to a crystal that really has none."], "caution": "The crystal's structure or ground state is in some doubt; see the notes after the results.", "values": {"neel_temperature_K": 125, "mean_field_temperature_K": 191, "curie_weiss_temperature_K": 153, "model_keeps_the_order": true, "magnon_bandwidth_meV": 89, "fastest_magnon_speed_km_per_s": 3.8, "slowest_magnon_speed_km_per_s": 2.9, "mean_spins_with_what_they_induce_μB": {"V1": 2.0, "V2": 2.0}, "chief_couplings": [{"pair": "V1–V2", "distance_Å": 3.04, "neighbours": 1, "spins": "parallel", "J_meV": -1.0}, {"pair": "V1–V2", "distance_Å": 3.12, "neighbours": 1, "spins": "parallel", "J_meV": 7.2}, {"pair": "V1–V2", "distance_Å": 3.15, "neighbours": 1, "spins": "opposed", "J_meV": -1.6}, {"pair": "V1–V2", "distance_Å": 3.17, "neighbours": 1, "spins": "opposed", "J_meV": -2.1}, {"pair": "V1–V2", "distance_Å": 3.4, "neighbours": 1, "spins": "parallel", "J_meV": 7.2}, {"pair": "V1–V2", "distance_Å": 3.52, "neighbours": 1, "spins": "parallel", "J_meV": 9.4}, {"pair": "V1–V2", "distance_Å": 4.51, "neighbours": 1, "spins": "parallel", "J_meV": 1.0}, {"pair": "V2–V2", "distance_Å": 3.06, "neighbours": 1, "spins": "opposed", "J_meV": -7.0}, {"pair": "V2–V2", "distance_Å": 3.11, "neighbours": 1, "spins": "opposed", "J_meV": 4.2}, {"pair": "V2–V2", "distance_Å": 3.69, "neighbours": 2, "spins": "parallel", "J_meV": 3.6}, {"pair": "V2–V2", "distance_Å": 4.7, "neighbours": 1, "spins": "opposed", "J_meV": 2.9}, {"pair": "V1–V1", "distance_Å": 3.43, "neighbours": 2, "spins": "parallel", "J_meV": 11.3}, {"pair": "V1–V1", "distance_Å": 3.69, "neighbours": 2, "spins": "parallel", "J_meV": 3.7}, {"pair": "V1–V1", "distance_Å": 4.39, "neighbours": 2, "spins": "parallel", "J_meV": 0.8}]}, "measured": ["Measured on V2O3 (R-3c): Curie-Weiss temperature -600 K (metallic state).", "Measured on V2O3 (R-3c): Curie-Weiss temperature -600 K (fit above the metal-insulator transition).", "Measured on V2O3 (phase not stated): Néel temperature 150 K (coincides with monoclinic-corundum structure change).", "Measured on V2O3 (R-3c): Néel temperature 170 K (coincides with metal-to-insulator transition, pure, 1 atm).", "Measured on V2O3 (R-3c): Néel temperature 170 K (approximate, coincides with metal-semiconductor transition)."], "structure": {"cell": {"a": 3.69, "b": 11.855, "c": 5.369, "beta": 108.01}, "sites": [["V", "4e", 0.1135, 0.1598, 0.1727], ["V", "4e", 0.3397, 0.0507, 0.7122], ["O", "4e", 0.1751, 0.5051, 0.818], ["O", "4e", 0.1814, 0.1932, 0.5425], ["O", "4e", 0.4283, 0.6093, 0.4139]], "relaxed_in": "r²SCAN+U (U = 1 eV on V)", "starting_structure": "a calculated one from the Materials Project"}, "ground_state": {"method": "r²SCAN+U", "program": "dft", "energy_above_hull_meV_per_atom": 99, "magnetic_order": "antiferromagnetic", "kind_of_order_is_decided_in_this_method": false}, "notes_on_the_results": {"notes": ["They are fitted to E = −Σ J e·e over pairs of unit vectors, so a positive J favours parallel spins. There are 16 couplings, out to 4.7 Å, which take in those of longer bonds. Of the couplings, 2 are too small to tell from none, and taken as none. The fit misses the energies by 0.37 meV per spin, where those energies span 39 meV per spin.", "All of one atom's couplings add up to: V1 +59.2, V2 +34.4 meV. In such a sum each counts as positive where it favours this order. In the model, parallel spins lie 3.6 meV per spin above this order, with the structure held.", "In the model this order is stable against every small turn, so no spiral, canting or other order lies lower.", "The remaining notes are on the crystal's structure and ground state.", "The crystal lies 99 meV per atom above another structure of this formula, a measured one (COD 1532125) in space group C2/c."]}, "run_times": {"this_property": ["r²SCAN+U single point, 6 runs (20 atoms, 60 k-points, spin-polarised): 38 to 70 s each on 4 vCPUs (Intel Xeon), summing to 4.8 min.", "r²SCAN+U single point, 17 runs (spin-polarised): from 8 s (20 atoms, 60 k-points) to 48 s (40 atoms, 24 k-points) on 16 vCPUs, summing to 6.4 min.", "UppASD, classical Heisenberg Monte Carlo temperature scan with the model's ground state and spin waves (8 spins and 50 couplings per cell, supercells of some thousands of spins): 27 s on 16 vCPUs (AMD EPYC).", "Together these used 2.1 vCPU-hours."]}}